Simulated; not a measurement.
{"material": "Pt₂Al with Cu on 2 of 16 Pt sites", "family": "alloyed compounds of solder joints and wire bonds", "design": {"compound": "Pt2Al", "pad_additive": "Cu", "pad_percent": 10, "solder_additive": "none", "solder_percent": 40}, "formula": "Pt7CuAl4", "started_from": "a structure of the plain compound from a list of calculated crystals, which a learned potential may have relaxed", "space_group_of_that_start": "Pmma", "method": "r²SCAN, at 0 K, with the cell and atoms relaxed and without spin–orbit coupling", "check_against_measurements": {"summary": "For plain compounds the change of volume passed its check against diffraction, where differences between two missed by 1.6 percentage points (root mean square, 106 crystals), or 2.1 for those of Fe and Co (19). So did an additive's effect on it in alloys without Fe or Co, missing by 0.8 in 10 series. The heat was compared with calorimetry on 52 crystals, and on 11 additions, whose effects it missed by 3.7 kJ for each mole of atoms, against a bar of 2.5, and the energy above rivals is unchecked.", "properties": {"change of volume": {"bar": "missed, with an error in an additive's effect of 1.01 percentage points in alloys with Fe or Co, the only ones that missed, against a bar of 1 and 1.7 for predicting no change", "least_change_taken_as_resolved": "2.2 percentage points"}, "heat of reaction": {"bar": "missed, with an error in a change of 11 kJ for each mole of atoms, against a bar of 8 and 27 for predicting no change", "least_change_taken_as_resolved": "11.1 kJ/mol of atoms"}}}, "warnings": "The compound is in the lowest of the ordered structures that were tried, which isn't always the one that is known, and it may form only when hot or under pressure. Most measured compounds of Cu, Ni, Fe and Co give out more heat than is calculated, so a positive heat needn't mean that one doesn't form. The rivals are the elements and a list of binary compounds, calculated in the same way, with no solid solutions or ternary compounds. Phonons aren't tested.", "volume_change_on_forming_from_the_solid_elements_percent": -5.82, "heat_of_formation_kJ_per_mole_of_atoms": -85.24, "energy_above_its_rivals_kJ_per_mole_of_atoms": -1.19, "rivals_lowest_mixture_by_shares_of_the_atoms": {"Cu3Pt": 0.111, "Pt5Al3": 0.889}, "largest_move_of_an_atom_on_relaxing_angstrom": 0.27, "largest_strain_of_the_cells_shape_percent": 1.7, "passes_the_test_of_stability": true, "test_of_stability": "On relaxing, no atom moves by over 0.6 Å and the cell's shape strains by at most 12%. The crystal also lies at most 5 kJ for each mole of atoms above its rivals, or, if the compound without additives already lies above its own rivals, at most 5 kJ more than that.", "volume_cubic_angstrom_per_atom": 14.295, "density_g_per_cm3": 14.879, "structure_before_relaxing": {"cell_angstrom": [[3.8996, 0.0, 0.0], [0.0, 5.4328, 0.0], [0.0, 0.0, 16.2855]], "symbols": ["Al", "Al", "Al", "Al", "Al", "Al", "Al", "Al", "Pt", "Pt", "Cu", "Pt", "Pt", "Cu", "Pt", "Pt", "Pt", "Pt", "Pt", "Pt", "Pt", "Pt", "Pt", "Pt"], "fractional_positions": [[0.0, 0.20598, 0.75], [0.0, 0.79402, 0.25], [0.0, 0.6907, 0.59132], [0.0, 0.3093, 0.40868], [0.0, 0.6907, 0.90868], [0.0, 0.3093, 0.09132], [0.5, 0.0, 0.5], [0.5, 0.0, 0.0], [0.5, 0.05164, 0.34376], [0.5, 0.94836, 0.65624], [0.5, 0.55619, 0.16779], [0.5, 0.44381, 0.83221], [0.5, 0.55619, 0.33221], [0.5, 0.44381, 0.66779], [0.0, 0.2722, 0.25], [0.0, 0.7278, 0.75], [0.5, 0.94836, 0.84376], [0.5, 0.05164, 0.15624], [0.5, 0.5, 0.5], [0.5, 0.5, 0.0], [0.0, 0.20298, 0.56908], [0.0, 0.79702, 0.43092], [0.0, 0.20299, 0.93092], [0.0, 0.79702, 0.06908]]}, "structure_after_relaxing": {"cell_angstrom": [[3.9595, 0.0, 0.0], [0.0, 5.3959, 0.0], [0.0, 0.0, 16.0577]], "symbols": ["Al", "Al", "Al", "Al", "Al", "Al", "Al", "Al", "Pt", "Pt", "Cu", "Pt", "Pt", "Cu", "Pt", "Pt", "Pt", "Pt", "Pt", "Pt", "Pt", "Pt", "Pt", "Pt"], "fractional_positions": [[0.0, 0.17981, 0.75011], [0.0, 0.82019, 0.25011], [0.0, 0.71725, 0.5884], [0.0, 0.34164, 0.40912], [-0.0, 0.65836, 0.90912], [-0.0, 0.28275, 0.0884], [0.5, 0.02969, 0.50273], [0.5, -0.02969, 0.00273], [0.5, 0.09654, 0.34612], [0.5, 0.95835, 0.66118], [0.5, 0.54328, 0.16473], [0.5, 0.40069, 0.82343], [0.5, 0.59931, 0.32343], [0.5, 0.45672, 0.66473], [-0.0, 0.30662, 0.24537], [0.0, 0.69338, 0.74537], [0.5, 0.90346, 0.84612], [0.5, 0.04166, 0.16118], [0.5, 0.52421, 0.50176], [0.5, 0.47579, 0.00176], [0.0, 0.23066, 0.57777], [0.0, 0.82283, 0.42927], [0.0, 0.17717, 0.92927], [0.0, 0.76934, 0.07777]]}, "additives_sites": "One ordered arrangement, the lowest that the learned potential PET-MAD found on relaxing candidates. It also gave the starting volume.", "unused_percentage": "Where the design's additive is \"none\", nothing is added, and the percentage beside it has no effect.", "run_times": ["search of arrangements with the learned potential PET-MAD (24 atoms): 75 s on 16 vCPUs (AMD EPYC).", "r²SCAN relaxation of the cell, 2 runs (24 atoms): 748 to 1,780 s each on 16 vCPUs (Intel Xeon).", "r²SCAN bands in the DFT code (24 atoms): 194 s on 16 vCPUs (Intel Xeon)."]}